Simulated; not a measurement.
{"material": "amorphous Zr₀.₆Mg₀.₄O₁.₆ on Si", "family": "amorphous insulators on silicon, germanium and other cubic channels", "design": {"channel": "Si", "host": "Zr", "guest": "Mg", "share": 0.4, "nitrogen": 0}, "what": "one cell of amorphous Zr₀.₆Mg₀.₄O₁.₆", "formula": "Mg16Zr24O64", "method": "Quenched from the melt with the learned potential PET-MAD, which also gave the vibrations, and relaxed with its cell in r²SCAN (our DFT code). The gap with vibrations is from one snapshot, so its difference from the gap at rest is noisy. A gap is at Γ. It passes over one filled level for every 20 anions, and up to as many empty ones that are spread over fewer than ten atoms. The optical permittivity is from r²SCAN in VASP.", "check_against_measurements": {"summary": "This method failed its check, against internal photoemission from one group on 12 channels and photoemission from seven groups on silicon. Between channels, a change in the insulator's conduction edge over the channel's valence edge was 0.68 eV off (root mean square), where 0.5 was allowed and predicting no change gives 0.70. A change of insulator was 0.69 eV off for electrons, against 0.64, and 0.87 for holes, against 0.92. Without silica, both were about twice as far off as predicting no change. Against internal photoemission, the conduction edges of insulators other than silica lay 0.5 eV too low on silicon, on average, and 0.5 eV too high on germanium. Barriers for holes were 0.7 eV too high on average, and Al₂O₃'s and HfO₂'s on silicon 0.9 to 2.3 eV too high. Nine of the alloy channels weren't compared, SiGe among them. The channel's gap, which the barrier for electrons subtracts, is unchecked, as are the density, the permittivity and the bonds.", "properties": {}}, "caveats": ["By our own rule, a cell is partly crystallised if its cations' strongest Bragg peak is over half a perfect crystal's. Glassy ones have 0.15 to 0.4 of it, and some lie between.", "The hybrid's gaps of these glasses can miss those of real films by about 2 eV either way. Silica's is 9.9 eV against a measured 8.9 (Afanas'ev and Stesmans, 2000)."], "quench_ps": 14.7, "partly_crystallised": false, "density_g_cm3": 4.512, "optical_permittivity_zz": 3.931, "gap_ev": {"r2scan": 4.271, "hse06": 5.335, "dielectric_dependent_pbe0": 6.134, "dielectric_dependent_pbe0_with_vibrations": 5.813}, "cations": {"Mg": {"anions_around": 4.812, "median_bond_angstrom": 2.03}, "Zr": {"anions_around": 6.208, "median_bond_angstrom": 2.12}}, "largest_force_left_ev_angstrom": 0.044, "structure_from_learned_potential": {"lattice_angstrom": [[11.003, 0.0, 0.0], [0.0, 11.003, 0.0], [0.0, 0.0, 11.003]], "sites_fractional": [["O", 0.8874, 0.1332, 0.3813], ["Mg", 0.9022, 0.5722, 0.8433], ["Zr", 0.4771, 0.1198, 0.2882], ["Mg", 0.4912, 0.8439, 0.365], ["O", 0.337, 0.0058, 0.2637], ["O", 0.2178, 0.622, 0.8986], ["O", 0.7295, 0.9109, 0.9279], ["Mg", 0.7272, 0.384, 0.5839], ["Mg", 0.9357, 0.4455, 0.2348], ["Zr", 0.8879, 0.7821, 0.6342], ["O", 0.8589, 0.3963, 0.9056], ["O", 0.8098, 0.5655, 0.2055], ["Mg", 0.0419, 0.8536, 0.389], ["Zr", 0.1227, 0.4659, 0.9661], ["O", 0.2446, 0.2017, 0.657], ["O", 0.868, 0.9069, 0.4805], ["O", 0.3204, 0.6369, 0.5725], ["O", 0.6209, 0.4101, 0.7381], ["Zr", 0.3876, 0.8114, 0.6598], ["O", 0.1246, 0.2924, 0.8824], ["Zr", 0.9749, 0.1098, 0.2058], ["Mg", 0.6427, 0.2191, 0.7618], ["O", 0.6252, 0.3302, 0.9971], ["O", 0.3101, 0.9894, 0.7273], ["O", 0.4851, 0.1477, 0.766], ["Zr", 0.1658, 0.6143, 0.7051], ["O", 0.3321, 0.1671, 0.9484], ["Zr", 0.8698, 0.7045, 0.0902], ["O", 0.2668, 0.9191, 0.9927], ["Mg", 0.6607, 0.4863, 0.9168], ["O", 0.9104, 0.7832, 0.266], ["O", 0.0592, 0.492, 0.7886], ["Zr", 0.6431, 0.9572, 0.0867], ["O", 0.0519, 0.5269, 0.3492], ["O", 0.5102, 0.8698, 0.9939], ["O", 0.2978, 0.4563, 0.3414], ["O", 0.1983, 0.7706, 0.3479], ["Mg", 0.4614, 0.2633, 0.0408], ["O", 0.4281, 0.9089, 0.5168], ["O", 0.1488, 0.7451, 0.0983], ["O", 0.3538, 0.4486, 0.7758], ["Zr", 0.1347, 0.0456, 0.6832], ["Zr", 0.4831, 0.5011, 0.6571], ["O", 0.154, 0.2454, 0.3682], ["Zr", 0.2639, 0.8516, 0.1826], ["O", 0.6501, 0.7587, 0.39], ["Mg", 0.1466, 0.1363, 0.9734], ["O", 0.5619, 0.5384, 0.2598], ["O", 0.4154, 0.763, 0.2231], ["Mg", 0.3744, 0.5447, 0.931], ["O", 0.8799, 0.4322, 0.6553], ["O", 0.8603, 0.2819, 0.1845], ["Zr", 0.2034, 0.6066, 0.415], ["O", 0.9502, 0.1269, 0.0155], ["O", 0.8278, 0.4187, 0.4076], ["O", 0.5992, 0.2583, 0.3513], ["O", 0.2983, 0.4178, 0.0376], ["O", 0.5984, 0.9769, 0.2936], ["O", 0.4126, 0.382, 0.5311], ["Mg", 0.7729, 0.262, 0.338], ["O", 0.8364, 0.6451, 0.5047], ["O", 0.5308, 0.6109, 0.9686], ["O", 0.6928, 0.7854, 0.1506], ["O", 0.4091, 0.2844, 0.215], ["O", 0.9538, 0.8505, 0.9912], ["Zr", 0.6173, 0.7619, 0.8608], ["Zr", 0.7155, 0.5895, 0.3655], ["Zr", 0.4111, 0.008, 0.889], ["Zr", 0.1275, 0.8006, 0.9286], ["O", 0.2221, 0.7871, 0.7437], ["O", 0.7405, 0.7581, 0.7183], ["Mg", 0.2084, 0.0643, 0.3763], ["Zr", 0.7989, 0.2662, 0.0054], ["O", 0.1461, 0.1755, 0.1451], ["Mg", 0.4159, 0.084, 0.6085], ["O", 0.9084, 0.9647, 0.7023], ["Mg", 0.3012, 0.2786, 0.8119], ["O", 0.6072, 0.4921, 0.4919], ["O", 0.8089, 0.0093, 0.1756], ["O", 0.7696, 0.1461, 0.8668], ["Mg", 0.5423, 0.6752, 0.137], ["Zr", 0.8908, 0.9971, 0.8906], ["O", 0.1475, 0.459, 0.563], ["Zr", 0.7728, 0.8833, 0.3208], ["O", 0.0838, 0.9788, 0.2664], ["O", 0.5024, 0.6687, 0.7284], ["O", 0.0654, 0.6771, 0.5464], ["O", 0.3705, 0.1569, 0.4459], ["O", 0.5327, 0.1039, 0.0947], ["O", 0.5125, 0.8937, 0.769], ["Zr", 0.9598, 0.5087, 0.5126], ["O", 0.0762, 0.4126, 0.1349], ["O", 0.7342, 0.2, 0.5984], ["O", 0.7595, 0.6429, 0.934], ["Zr", 0.246, 0.3091, 0.5105], ["Zr", 0.4871, 0.406, 0.3555], ["Mg", 0.9841, 0.3296, 0.7644], ["O", 0.0023, 0.1846, 0.6533], ["O", 0.9867, 0.596, 0.0036], ["O", 0.1138, 0.9826, 0.5178], ["Zr", 0.8745, 0.0943, 0.5607], ["O", 0.9985, 0.7178, 0.771], ["O", 0.0861, 0.9993, 0.8571], ["Zr", 0.2205, 0.3298, 0.2029]]}, "structure_after_r2scan": {"lattice_angstrom": [[11.082, 0.219, 0.247], [0.219, 10.93, -0.133], [0.247, -0.133, 10.955]], "sites_fractional": [["O", 0.9053, 0.1368, 0.3779], ["Mg", 0.9045, 0.5669, 0.8442], ["Zr", 0.4653, 0.124, 0.2954], ["Mg", 0.4877, 0.8445, 0.3738], ["O", 0.3256, 0.013, 0.2794], ["O", 0.2262, 0.6367, 0.8701], ["O", 0.7329, 0.8999, 0.9318], ["Mg", 0.744, 0.384, 0.5856], ["Mg", 0.9326, 0.4316, 0.2274], ["Zr", 0.8741, 0.7752, 0.6268], ["O", 0.8526, 0.3933, 0.8984], ["O", 0.8197, 0.565, 0.2027], ["Mg", 0.0321, 0.8523, 0.3833], ["Zr", 0.1345, 0.4713, 0.9591], ["O", 0.2445, 0.1882, 0.6647], ["O", 0.8608, 0.907, 0.4783], ["O", 0.3128, 0.6518, 0.5725], ["O", 0.6304, 0.41, 0.7352], ["Zr", 0.3782, 0.8124, 0.6747], ["O", 0.1324, 0.2964, 0.8839], ["Zr", 0.9634, 0.1004, 0.1948], ["Mg", 0.646, 0.215, 0.7584], ["O", 0.6203, 0.3335, 0.0033], ["O", 0.3147, 0.9906, 0.7487], ["O", 0.4849, 0.1538, 0.7744], ["Zr", 0.147, 0.6262, 0.6956], ["O", 0.3259, 0.1711, 0.9639], ["Zr", 0.8647, 0.7051, 0.0859], ["O", 0.2668, 0.9276, 0.0002], ["Mg", 0.6632, 0.4825, 0.9145], ["O", 0.9049, 0.7832, 0.2624], ["O", 0.0666, 0.4911, 0.7859], ["Zr", 0.6403, 0.9554, 0.0901], ["O", 0.0795, 0.4911, 0.3346], ["O", 0.5107, 0.8616, 0.0068], ["O", 0.3171, 0.4894, 0.3112], ["O", 0.1905, 0.7707, 0.3459], ["Mg", 0.4536, 0.2713, 0.0454], ["O", 0.4258, 0.9052, 0.5331], ["O", 0.1738, 0.7369, 0.0908], ["O", 0.3691, 0.43, 0.7719], ["Zr", 0.1411, 0.0242, 0.6888], ["Zr", 0.4905, 0.4975, 0.6546], ["O", 0.178, 0.2605, 0.3869], ["Zr", 0.2628, 0.8541, 0.1899], ["O", 0.6481, 0.759, 0.3991], ["Mg", 0.1438, 0.1504, 0.9862], ["O", 0.5733, 0.5424, 0.2567], ["O", 0.4142, 0.7666, 0.2354], ["Mg", 0.3792, 0.551, 0.9176], ["O", 0.9026, 0.4205, 0.6408], ["O", 0.8513, 0.2755, 0.182], ["Zr", 0.2168, 0.6109, 0.4156], ["O", 0.9466, 0.1294, 0.0094], ["O", 0.8377, 0.4141, 0.3985], ["O", 0.6001, 0.258, 0.3276], ["O", 0.3004, 0.4325, 0.0369], ["O", 0.5869, 0.9771, 0.2955], ["O", 0.4069, 0.4085, 0.5162], ["Mg", 0.772, 0.2557, 0.3442], ["O", 0.837, 0.6351, 0.4982], ["O", 0.5313, 0.6093, 0.9681], ["O", 0.6892, 0.7833, 0.1578], ["O", 0.3947, 0.2852, 0.221], ["O", 0.9594, 0.853, 0.9977], ["Zr", 0.6132, 0.7563, 0.8634], ["Zr", 0.7191, 0.586, 0.3646], ["Zr", 0.4161, 0.0107, 0.912], ["Zr", 0.1348, 0.8103, 0.9351], ["O", 0.1889, 0.8155, 0.7229], ["O", 0.7254, 0.7449, 0.7106], ["Mg", 0.1714, 0.081, 0.3553], ["Zr", 0.7929, 0.2671, 0.0052], ["O", 0.1278, 0.1865, 0.1714], ["Mg", 0.4231, 0.0763, 0.6231], ["O", 0.9031, 0.9536, 0.7029], ["Mg", 0.3147, 0.264, 0.8148], ["O", 0.6157, 0.4838, 0.4889], ["O", 0.7977, 0.0083, 0.1784], ["O", 0.7605, 0.1388, 0.8737], ["Mg", 0.5405, 0.6771, 0.1379], ["Zr", 0.8886, 0.9933, 0.8884], ["O", 0.1571, 0.47, 0.559], ["Zr", 0.7623, 0.8813, 0.3233], ["O", 0.0806, 0.9665, 0.2499], ["O", 0.4862, 0.6624, 0.739], ["O", 0.0545, 0.6786, 0.5282], ["O", 0.4014, 0.1675, 0.4677], ["O", 0.5209, 0.0977, 0.0813], ["O", 0.5098, 0.8905, 0.7798], ["Zr", 0.9715, 0.5007, 0.4964], ["O", 0.0701, 0.4085, 0.116], ["O", 0.7478, 0.1986, 0.5924], ["O", 0.7593, 0.6395, 0.936], ["Zr", 0.263, 0.3041, 0.5311], ["Zr", 0.4915, 0.4117, 0.3428], ["Mg", 0.9951, 0.3266, 0.7668], ["O", 0.0033, 0.1666, 0.6789], ["O", 0.9933, 0.6033, 0.9963], ["O", 0.0926, 0.9986, 0.5103], ["Zr", 0.8963, 0.0874, 0.5594], ["O", 0.9788, 0.7086, 0.7579], ["O", 0.0835, 0.9998, 0.8634], ["Zr", 0.2065, 0.3589, 0.2189]]}, "run_times": ["r²SCAN and HSE06 on the channel's crystal in our DFT code (8 atoms): 26 s on 16 vCPUs (Intel Xeon).", "melt, quench and vibrations of the glass with PET-MAD, 6 runs (104 atoms): 2,075 to 2,590 s each on 4 vCPUs (AMD EPYC).", "r²SCAN relaxation of the glass in our DFT code, 6 runs (104 atoms): 105 to 315 s each on 16 vCPUs (AMD EPYC, Intel Xeon).", "levels of the glass in our DFT code, once with HSE06 and twice with dielectric-dependent PBE0, 6 runs (104 atoms): 206 to 474 s each on 16 vCPUs (AMD EPYC, Intel Xeon).", "melt and quench of the insulator on the channel with PET-MAD, 10 runs (221 atoms): 810 to 1,587 s each on 16 vCPUs (AMD EPYC, Intel Xeon).", "r²SCAN relaxation of the stack in our DFT code, 10 runs (221 atoms): 81 to 308 s each on 16 vCPUs (AMD EPYC, Intel Xeon)."]}